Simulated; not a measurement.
{"formula": "C9H14Cl6N2O4", "space_group": "P2_1", "property": "band gap", "method": {"name": "HSE06, without phonons or spin–orbit coupling, but for the values that name the coupling", "program": "dft", "known_error": "In our tests on crystals of molecules or rare-gas atoms, HSE06's gap was 2 to 4.6 eV narrower than our G₀W₀'s and 3.8 narrower than one measured band gap, though 0.3 above one edge of absorption."}, "notes": ["HSE06's band edges were sought on its k-mesh, at points where the ground state's bands lie at or near their edges, and where its own levels pointed to a narrower gap. So a place that symmetry doesn't fix is usually taken from those bands, and is only rough.", "Coordinates of k are in the reciprocal axes of the conventional cell."], "values": {"band_gap_eV": 5.65, "gap_type": "indirect, but nearly direct", "valence_top_at": "Γ", "conduction_bottom_at": "near k = (0.17, 0, −0.02)", "least_direct_gap_eV": 5.66, "least_direct_gap_at": "Γ", "band_gap_with_spin_orbit_eV": 5.65}, "structure": {"cell": {"a": 6.284, "b": 18.909, "c": 6.79, "beta": 96.23}, "sites": [["C", "2a", 0.1306, 0, 0.153], ["C", "2a", 0.148, 0.5283, 0.3453], ["C", "2a", 0.1458, 0.65, 0.2216], ["C", "2a", 0.2475, 0.9302, 0.2377], ["C", "2a", 0.2563, 0.2232, 0.3173], ["C", "2a", 0.3504, 0.6353, 0.1301], ["C", "2a", 0.354, 0.5128, 0.2574], ["C", "2a", 0.364, 0.4357, 0.2026], ["C", "2a", 0.3622, 0.149, 0.3725], ["H", "2a", -0.0128, 0.6123, 0.4563], ["H", "2a", 0.0053, 0.6386, 0.117], ["H", "2a", 0.0083, 0.5155, 0.2413], ["H", "2a", 0.1412, 0.4982, 0.4808], ["H", "2a", 0.1408, 0.7052, 0.268], ["H", "2a", 0.2365, 0.4219, 0.087], ["H", "2a", 0.2559, 0.6162, 0.509], ["H", "2a", 0.2418, 0.5452, -0.0313], ["H", "2a", 0.3452, 0.4037, 0.3329], ["H", "2a", 0.3552, 0.6655, 0.9944], ["H", "2a", 0.4917, 0.6482, 0.2318], ["H", "2a", 0.4911, 0.5279, 0.3624], ["H", "2a", 0.5092, 0.5494, 0.02], ["H", "2a", 0.5172, 0.4222, 0.1519], ["O", "2a", 0.0531, 0.5087, 0.7991], ["O", "2a", 0.2285, 0.0359, 0.0387], ["O", "2a", 0.2621, 0.1099, 0.4774], ["O", "2a", 0.4572, 0.6403, 0.6824], ["N", "2a", 0.1327, 0.6041, 0.3977], ["N", "2a", 0.3654, 0.5591, 0.0788], ["Cl", "2a", 0.0285, 0.7193, 0.7174], ["Cl", "2a", 0.1631, 0.9017, 0.4654], ["Cl", "2a", 0.1759, 0.8627, 0.0546], ["Cl", "2a", 0.3371, 0.2778, 0.529], ["Cl", "2a", 0.3473, 0.2608, 0.1028], ["Cl", "2a", 0.4711, 0.4412, 0.7331]], "relaxed_in": "r²SCAN+rVV10", "starting_structure": "a measured one from the Crystallography Open Database"}, "ground_state": {"method": "r²SCAN+rVV10", "program": "dft", "energy_above_hull_meV_per_atom": 232, "band_gap_eV": 4.3, "magnetic_order": "none"}, "notes_on_the_results": {"notes": ["At their nearest, the two edges' k-points lie 0.17 Å⁻¹ apart.", "Spin–orbit coupling doesn't change the gap in r²SCAN on this structure, and so is taken not to change HSE06's.", "The remaining notes are on the crystal's structure and ground state.", "Its volume ends 8% smaller than in the measured structure from which it began. The calculation leaves out thermal and zero-point expansion."]}, "run_times": {"this_property": ["HSE06 single point with band energies (70 atoms, 9 k-points, bands at 8 k-points): 67 s on 32 vCPUs (Intel Xeon).", "r²SCAN single point, 2 runs (70 atoms): 21 s (12 k-points) and 65 s (60 k-points) on 16 vCPUs (Intel Xeon).", "r²SCAN single point with band energies, 2 runs (70 atoms, 12 k-points): 65 s (bands at 42 k-points) and 71 s (bands at 43 k-points) on 16 vCPUs (Intel Xeon).", "r²SCAN+SOC single point with band energies (70 atoms, 12 k-points, with a search for the band edges over many further k-points): 7.1 min on 16 vCPUs (Intel Xeon).", "Together these used 3.5 vCPU-hours.", "Of these, the runs added for a study of the band edges with spin–orbit coupling (methods run: r²SCAN, r²SCAN+SOC) used 2.9 vCPU-hours.", "A calculation may also rest on runs that weren't added for it."]}}